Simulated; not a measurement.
{"property": "hyperfine couplings of a paramagnetic defect, as ESR and ENDOR would see them", "host": "rock-salt MgO", "formula": "MgO", "defect": "Ga on a site of Mg next to Ga on a site of Mg", "symbol": "Ga_Mg–Ga_Mg", "charge": 1, "spin_S": "1/2", "method": "Every coupling is calculated by DFT, and not measured, in the plane-wave PAW program VASP 6.6.1 (a patched build), with the tensors as in Szász, Hornos, Marsman and Gali (Phys. Rev. B 88, 075202). Each is under its method's name: the screened hybrid HSE06; DD-PBE0, an unscreened hybrid with a share of 1/ε∞ = 0.333 of exact exchange (with ε∞ from r²SCAN in our DFT code); the meta-GGA r²SCAN; or the GGA PBEsol. With less exact exchange a trapped carrier tends to spread further. The cell has 160 sites, on r²SCAN's lattice from our DFT code, with the Γ point alone, a cutoff of 405 eV and the PAW files Ga_d_GW, Mg_pv and O. The starting structure and the spin came from an earlier search over sites, shapes and spins, in r²SCAN and HSE06 in our DFT code. HSE06 relaxed it at that spin, aiming at forces under 0.05 eV/Å. Each method was then made self-consistent at that one structure and spin, from HSE06's orbitals. The contact term includes VASP's perturbative term for the core's polarisation at O, which VASP finds with a GGA's potential in every method. It leaves out the frozen core's polarisation at Ga and Mg. The calculation is scalar-relativistic, with no spin–orbit coupling, and so has no g shift and no orbital term. It has no vibrations either. Nuclear spins, moments and abundances are from EasySpin's table, after Stone (IAEA INDC(NDS)-0658 and 0650).", "lab_check": "For nuclei other than transition-metal guests' own, the method passed its check against 73 measured couplings of 45 centres: HSE06's median error in a coupling's size was 7%, with 65 within 30%. DD-PBE0's was 7%, r²SCAN's 10% and PBEsol's 19%. HSE06's median error in 16 measured quadrupole couplings' sizes was 8%, and 58 of 71 centres had the point group of their source's model. Signs weren't checked, and many of the measured values were read from abstracts or from others' tables. Another 8 measured centres have no finished calculation.", "known_error": "In tests in HSE06 on a few centres, the largest coupling of the atom with the most spin changed by up to 7% in a cell twice as large (5 centres, in SiC, AlN, Si₃N₄ and HfO₂), by up to 3% with a higher cutoff and finer grids (9 centres), and by under 1% when relaxed further (10). In the first two of those tests, weaker couplings changed by up to 11% and 6%. All of those were at the Γ point. For five more centres in smaller cells of InGaZnO₄, In₂O₃ and ZnO, three of them at a mean-value point, the higher cutoff and finer grids changed none by over 4%. In narrower gaps the spin reaches further, and the errors are larger: for Se⁺ in Si, in PBEsol, 512 sites on a mesh changed the nearest Si's coupling by about 20%, and a weaker one by over a factor of two. Each PAW file was tested on a few small radicals or free ions, against all-electron X2C in PySCF in the same functional, with the coupling's operator by our own code. Each isotope below has VASP's error in a for the worst test with s-like spin, and for the worst with pure p or d spin, whose a comes from polarisation alone, where there was such a test. Those errors are percentages of the all-electron HSE06 value, and a positive one lies on the side away from zero. With p or d spin, much of r²SCAN's and PBEsol's difference from HSE06 in a is this error in the core's treatment, so b and the atoms' spins compare the functionals more fairly. The field gradients weren't tested in that way. Quadrupole couplings of B, Zn, Ga, Ge and In may be somewhat off. Searching 61 defects again, with three times the random moves, found a lower state at 7 of their 183 stable charges (4%).", "definitions": "Couplings are for H = S·A·I, with the state's whole spin S, and include the sign of the isotope's magnetic moment. The isotropic part a is the contact term. The axial part b is half of the dipolar principal value of largest size, so an axial tensor has a + 2b along its axis and a − b across it. At g = 2, 28.0 MHz splits a line by 1 mT. Vzz is the electric field gradient's principal value of largest size, and η is |Vxx − Vyy|/|Vzz|. In the methods other than HSE06, b and Vzz are from the principal values whose axes lie nearest to HSE06's. An atom's spin is the net spin, in electrons, of all the space that is nearer to it than to any other atom, so a vacancy's is shared among its neighbours. The parts by angular momentum are those within its PAW sphere, which misses much of a diffuse orbital and can take in some of a neighbour's. Places are in Å from the defect's middle. They and the axes are in the Cartesian frame of the primitive cell below. A small v is a vacancy.", "notes": ["In the search this charge was never the lowest, at any Fermi level in the gap, so it would be seen only out of equilibrium, as after light or irradiation."], "structure_in_HSE06": {"in_words": "One Ga lies on a 6-fold site of Mg, with 6 O at 2.07 to 2.27 Å. One Ga lies on a 6-fold site of Mg, with 6 O at 2.03 to 2.04 Å. Those two atoms are 3.07 Å apart.", "atoms_as_element_x_y_z_spin": ["Ga 1.09 0.00 -1.08 0.37", "Ga -1.09 0.00 1.08 0.01", "O -1.18 0.00 -0.94 0.08", "O -1.08 -2.03 1.08 0.00", "O -1.08 2.03 1.08 0.00", "O 0.94 0.00 1.18 0.08", "O -1.10 0.00 3.12 0.00", "O -3.13 0.00 1.09 0.00", "O 3.16 0.00 -1.03 0.07", "O 1.03 0.00 -3.16 0.07", "O 1.03 2.16 -1.02 0.08", "O 1.03 -2.16 -1.02 0.08", "Mg 3.15 0.00 -3.15 0.00"]}, "spin_on_all_atoms_by_element": {"HSE06": {"Ga": 0.38, "Mg": 0.1, "O": 0.52}, "DD-PBE0": {"Ga": 0.39, "Mg": 0.09, "O": 0.52}, "r²SCAN": {"Ga": 0.37, "Mg": 0.11, "O": 0.52}, "PBEsol": {"Ga": 0.3, "Mg": 0.17, "O": 0.53}}, "isotopes": {"⁶⁹Ga": {"I": "3/2", "γ/2π_MHz/T": 10.248, "Q_barn": 0.171, "natural_abundance_percent": 60.108, "tests_on_radicals": {"with s-like spin": {"all_electron_a_in_HSE06_MHz": 1783, "VASP's_error_percent": {"HSE06": -1, "r²SCAN": -3, "PBEsol": 0}}, "with pure p spin": {"all_electron_a_in_HSE06_MHz": -310, "VASP's_error_percent": {"HSE06": 22, "r²SCAN": 31, "PBEsol": 5}}, "VASP's_error_in_b_in_HSE06_percent": -2}}, "¹⁷O": {"I": "5/2", "γ/2π_MHz/T": -5.774, "Q_barn": -0.0256, "natural_abundance_percent": 0.038, "tests_on_radicals": {"with s-like spin": {"all_electron_a_in_HSE06_MHz": -275, "VASP's_error_percent": {"HSE06": 3, "r²SCAN": 15, "PBEsol": 6}}, "with pure p spin": {"all_electron_a_in_HSE06_MHz": -58.8, "VASP's_error_percent": {"HSE06": 5, "r²SCAN": 69, "PBEsol": 19}}, "VASP's_error_in_b_in_HSE06_percent": 2}}, "²⁵Mg": {"I": "5/2", "γ/2π_MHz/T": -2.608, "Q_barn": 0.199, "natural_abundance_percent": 10.0, "tests_on_radicals": {"with s-like spin": {"all_electron_a_in_HSE06_MHz": -177, "VASP's_error_percent": {"HSE06": 0, "r²SCAN": -6, "PBEsol": 0}}, "VASP's_error_in_b_in_HSE06_percent": 1}}}, "about_the_shells": "No symmetry was imposed on the runs. The approximate point group has those of the crystal's operations that keep the nearby atoms within 0.07 Å (0.2 Å in a flexible network, if its bonds match), and the main spins and their couplings within 15%, in HSE06 or on a mesh if one was run. Spins and tensors are averaged over it, since the supercell and its k-point often have less symmetry than the defect. Where they split like nuclei by more than that, the group found is too low. A shell is the nuclei of one element that lie about as far from the defect's middle and whose principal values match within about 5% of the largest, by symmetry or by chance. Its values are their mean, and its place, neighbours and axis are those of one of them. Only the defect's own atoms, those with the most spin and the most strongly coupled are given, and none that lies nearly as close to the defect's image in the next cell. The values are for one frozen structure, whose spin can be gathered on fewer atoms than ESR finds. A real centre that hops or tunnels between like distortions shows their average, and one on another of the host's sites may differ.", "approximate_point_group": "C2v", "shells": [{"nucleus": "⁶⁹Ga", "count": 1, "role": "the defect's own and the one with the most spin in HSE06", "place_Å": "1.09 0.00 -1.08", "neighbours": "6 O at 2.07 to 2.27 Å", "spin_on_each_atom": {"HSE06": 0.373, "DD-PBE0": 0.391, "r²SCAN": 0.362, "PBEsol": 0.291}, "spin_in_its_sphere_in_HSE06": {"s": 0.367, "p": 0.015, "d": -0.003}, "isotropic_a_MHz": {"HSE06": 7698, "DD-PBE0": 8164, "r²SCAN": 7484, "PBEsol": 5949}, "axial_b_MHz": {"HSE06": 5.89, "DD-PBE0": 6.6, "r²SCAN": 5.37, "PBEsol": 3.78}, "principal_values_in_HSE06_MHz": [7710, 7693, 7691], "quadrupole_coupling_eQVzz/h_MHz": {"HSE06": -1.41, "DD-PBE0": -1.85, "r²SCAN": -0.97, "PBEsol": -0.13}, "η_in_HSE06": 0.58}, {"nucleus": "⁶⁹Ga", "count": 1, "role": "the defect's own", "place_Å": "-1.09 0.00 1.08", "from_the_nearest_atom_with_the_most_spin_Å": 3.07, "neighbours": "6 O at 2.03 to 2.04 Å", "spin_on_each_atom": {"HSE06": 0.005, "DD-PBE0": 0.004, "r²SCAN": 0.007, "PBEsol": 0.011}, "spin_in_its_sphere_in_HSE06": {"s": 0.005, "p": -0.001, "d": -0.001}, "isotropic_a_MHz": {"HSE06": 115, "DD-PBE0": 84.7, "r²SCAN": 169, "PBEsol": 228}, "axial_b_MHz": {"HSE06": -0.15, "DD-PBE0": -0.18, "r²SCAN": -0.1, "PBEsol": -0.11}, "principal_values_in_HSE06_MHz": [115, 115, 115], "quadrupole_coupling_eQVzz/h_MHz": {"HSE06": 2.63, "DD-PBE0": 2.61, "r²SCAN": 2.66, "PBEsol": 2.72}, "η_in_HSE06": 0.01}, {"nucleus": "¹⁷O", "count": 2, "place_Å": "0.94 0.00 1.18", "from_the_nearest_atom_with_the_most_spin_Å": 2.27, "neighbours": "2 Ga at 2.03 to 2.27 Å and 4 Mg at 2.05 to 2.21 Å", "spin_on_each_atom": {"HSE06": 0.079, "DD-PBE0": 0.082, "r²SCAN": 0.078, "PBEsol": 0.072}, "spin_in_its_sphere_in_HSE06": {"s": 0.015, "p": 0.049}, "isotropic_a_MHz": {"HSE06": -143, "DD-PBE0": -146, "r²SCAN": -142, "PBEsol": -128}, "core's_part_of_a_in_HSE06_MHz": 5.96, "axial_b_MHz": {"HSE06": -10.5, "DD-PBE0": -11.1, "r²SCAN": -10.2, "PBEsol": -8.82}, "principal_values_in_HSE06_MHz": [-164, -132, -132], "axis_of_b_in_HSE06": "0.05 0.00 1.00", "quadrupole_coupling_eQVzz/h_MHz": {"HSE06": -2.36, "DD-PBE0": -2.42, "r²SCAN": -2.29, "PBEsol": -2.1}, "η_in_HSE06": 0.34}, {"nucleus": "¹⁷O", "count": 2, "place_Å": "1.03 -2.16 -1.02", "from_the_nearest_atom_with_the_most_spin_Å": 2.16, "neighbours": "5 Mg at 2.08 to 2.12 Å and 1 Ga at 2.16 Å", "spin_on_each_atom": {"HSE06": 0.075, "DD-PBE0": 0.078, "r²SCAN": 0.073, "PBEsol": 0.068}, "spin_in_its_sphere_in_HSE06": {"s": 0.013, "p": 0.05}, "isotropic_a_MHz": {"HSE06": -124, "DD-PBE0": -128, "r²SCAN": -122, "PBEsol": -107}, "core's_part_of_a_in_HSE06_MHz": 6.54, "axial_b_MHz": {"HSE06": -10.7, "DD-PBE0": -11.2, "r²SCAN": -10.3, "PBEsol": -8.93}, "principal_values_in_HSE06_MHz": [-145, -113, -113], "axis_of_b_in_HSE06": "-0.03 1.00 0.03", "quadrupole_coupling_eQVzz/h_MHz": {"HSE06": -1.28, "DD-PBE0": -1.18, "r²SCAN": -1.4, "PBEsol": -1.66}, "η_in_HSE06": 0.01}, {"nucleus": "¹⁷O", "count": 2, "place_Å": "3.16 0.00 -1.03", "from_the_nearest_atom_with_the_most_spin_Å": 2.07, "neighbours": "1 Ga at 2.07 Å and 5 Mg at 2.09 to 2.13 Å", "spin_on_each_atom": {"HSE06": 0.067, "DD-PBE0": 0.069, "r²SCAN": 0.066, "PBEsol": 0.062}, "spin_in_its_sphere_in_HSE06": {"s": 0.012, "p": 0.044}, "isotropic_a_MHz": {"HSE06": -114, "DD-PBE0": -116, "r²SCAN": -113, "PBEsol": -103}, "core's_part_of_a_in_HSE06_MHz": 5.81, "axial_b_MHz": {"HSE06": -9.73, "DD-PBE0": -10.2, "r²SCAN": -9.35, "PBEsol": -8.25}, "principal_values_in_HSE06_MHz": [-134, -105, -104], "axis_of_b_in_HSE06": "1.00 0.00 -0.06", "quadrupole_coupling_eQVzz/h_MHz": {"HSE06": -1.68, "DD-PBE0": -1.6, "r²SCAN": -1.76, "PBEsol": -1.98}, "η_in_HSE06": 0.1}, {"nucleus": "¹⁷O", "count": 2, "place_Å": "-1.10 0.00 3.12", "from_the_nearest_atom_with_the_most_spin_Å": 4.74, "neighbours": "1 Ga at 2.04 Å and 5 Mg at 2.11 to 2.19 Å", "spin_on_each_atom": {"HSE06": 0.004, "DD-PBE0": 0.003, "r²SCAN": 0.005, "PBEsol": 0.006}, "spin_in_its_sphere_in_HSE06": {"s": 0.001, "p": 0.002}, "isotropic_a_MHz": {"HSE06": -10.5, "DD-PBE0": -8.58, "r²SCAN": -13.2, "PBEsol": -18.7}, "core's_part_of_a_in_HSE06_MHz": 0.1, "axial_b_MHz": {"HSE06": -0.5, "DD-PBE0": -0.47, "r²SCAN": -0.56, "PBEsol": -0.6}, "principal_values_in_HSE06_MHz": [-11.5, -10.1, -10.0], "axis_of_b_in_HSE06": "-0.53 0.00 0.85", "quadrupole_coupling_eQVzz/h_MHz": {"HSE06": -2.47, "DD-PBE0": -2.47, "r²SCAN": -2.48, "PBEsol": -2.46}, "η_in_HSE06": 0.07}, {"nucleus": "¹⁷O", "count": 2, "place_Å": "-1.08 -2.03 1.08", "from_the_nearest_atom_with_the_most_spin_Å": 3.67, "neighbours": "1 Ga at 2.03 Å and 5 Mg at 2.12 to 2.20 Å", "spin_on_each_atom": {"HSE06": 0.002, "DD-PBE0": 0.002, "r²SCAN": 0.003, "PBEsol": 0.004}, "spin_in_its_sphere_in_HSE06": {"s": 0.001, "p": 0.001}, "isotropic_a_MHz": {"HSE06": -9.65, "DD-PBE0": -7.86, "r²SCAN": -11.2, "PBEsol": -16.6}, "core's_part_of_a_in_HSE06_MHz": -0.11, "axial_b_MHz": {"HSE06": -0.37, "DD-PBE0": -0.36, "r²SCAN": -0.34, "PBEsol": -0.39}, "principal_values_in_HSE06_MHz": [-10.4, -9.29, -9.26], "axis_of_b_in_HSE06": "0.46 0.77 -0.46", "quadrupole_coupling_eQVzz/h_MHz": {"HSE06": -2.51, "DD-PBE0": -2.51, "r²SCAN": -2.51, "PBEsol": -2.5}, "η_in_HSE06": 0.02}, {"nucleus": "²⁵Mg", "count": 2, "place_Å": "-3.23 0.00 -1.04", "from_the_nearest_atom_with_the_most_spin_Å": 4.32, "neighbours": "6 O at 2.05 to 2.13 Å", "spin_on_each_atom": {"HSE06": 0.009, "DD-PBE0": 0.008, "r²SCAN": 0.009, "PBEsol": 0.009}, "spin_in_its_sphere_in_HSE06": {"s": 0.003, "p": 0.001, "d": 0.001}, "isotropic_a_MHz": {"HSE06": -6.87, "DD-PBE0": -6.34, "r²SCAN": -6.95, "PBEsol": -8.27}, "axial_b_MHz": {"HSE06": -0.3, "DD-PBE0": -0.31, "r²SCAN": -0.3, "PBEsol": -0.24}, "principal_values_in_HSE06_MHz": [-7.47, -6.57, -6.57], "axis_of_b_in_HSE06": "1.00 0.00 0.06", "quadrupole_coupling_eQVzz/h_MHz": {"HSE06": -3.13, "DD-PBE0": -3.22, "r²SCAN": -3.07, "PBEsol": -2.45}, "η_in_HSE06": 0.5}], "agreement_between_methods": {"about": "Each is against HSE06. The overlap is 1 − Σ|s − s′|/Σ(|s| + |s′|) over all atoms, and is 1 where their spins are the same. The counts and the mean are over the shells above that have a principal value of 5 MHz or more in HSE06, and the mean is of the changes' sizes, in the principal value whose axis lies nearest to that of HSE06's largest.", "DD-PBE0": {"overlap_of_the_atoms'_spins": 0.97, "shells_with_the_same_sign_of_a": "8 of 8", "same_strongest_shell": true, "mean_change_in_the_largest_principal_value_percent": 10}, "r²SCAN": {"overlap_of_the_atoms'_spins": 0.98, "shells_with_the_same_sign_of_a": "8 of 8", "same_strongest_shell": true, "mean_change_in_the_largest_principal_value_percent": 12}, "PBEsol": {"overlap_of_the_atoms'_spins": 0.88, "shells_with_the_same_sign_of_a": "8 of 8", "same_strongest_shell": true, "mean_change_in_the_largest_principal_value_percent": 39}}, "host_crystal": {"space_group": "Fm-3m", "primitive_cell_Å": ["2.1019 -2.1019 0.0000", "-2.1019 0.0000 -2.1019", "2.1019 2.1019 0.0000"], "supercell_matrix": [[1, 4, 5], [-1, -2, 3], [3, -2, -1]], "nearest_image_Å": 12.6}, "run_times": ["a rough start in PBEsol or PBEsol+U, an HSE06 relaxation, and the couplings in HSE06 and then in the three other methods, in VASP (160 atoms): 4,556 s on 16 vCPUs (Intel Xeon)."]}